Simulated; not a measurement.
{"material": "amorphous SiO₂/largely crystalline HfO₂ with an oxide layer of W, at 10.9×10¹⁴ cations/cm²", "family": "thinner and thicker dipole layers between amorphous silica and largely crystalline hafnia", "design": {"dopant": "W", "codopant": null, "share": 50, "cations": 12}, "added_cations_1e14_per_cm2": {"W": 10.88}, "method": "Learned potentials made this structure. NEP89 quenched the two films, and PET-MAD relaxed them, and then, with every mass set to 25 u, melted the middle of the stack at 5000 K, held it at 3200 K for 4.5 ps, cooled it to 1400 K in 9 ps and then to 100 K, and relaxed it. r²SCAN at 500 eV (PAW, Γ point, dipole correction) then relaxed it for up to 12 steps, towards 0.12 eV/Å. Atoms tagged 0 stayed where the potentials put them, and those tagged 2 moved as one body. The undoped stacks' and crystalline oxides' values were calculated beforehand in the DFT code, with the same PAW files. A threshold shift is the vacuum step of a blank, which is the same stack with a layer of HfO₂, less this stack's. Each film's order is measured by the strongest Bragg peak of its outermost 12 cations, which is 1 in a perfect crystal. With only that many atoms, even a glass has a sizeable peak by chance. They are mostly atoms that are held during the melt, so either film can be less ordered nearer the layer. A cell counts only if a chain of bonds to oxygen joins the silica to the hafnia. By our own rule, a bond is within 1.25 times the sum of two covalent radii, or 3.1 Å for Ag, Cd, Hg, Tl, Pb, Bi and Po. This test wasn't applied to the blank's cells, or to those of the check against measurements. The blank's layer has as many cations as this one. What HSE06 adds to the blank is taken from a blank with eight.", "check_against_measurements": "At this dose the method failed its check. With La, Al and Y, mean shifts from the blank were 0.37 V off, where predicting no shift gives 0.29, though the three came out in the measured order. From the stack with no layer, which wasn't the check's zero, they were 0.20 V off. The measured values were interpolated or scaled from other doses, and the other elements and quantities are unchecked at this one. No measured shift was compared for W.", "limits": "There is no silicon channel, gate metal or fixed charge, and the layer was put at the interface by hand. The potentials have no explicit long-range electrostatics. PET-MAD's energies favour large dipoles more than r²SCAN's do, so it probably exaggerates differences between layers. The slab's free faces can set its gap. The melt's height is fixed by an assumed volume for each oxide, which the added thickness mostly repeats.", "zero_of_the_shifts": "The blank only adds HfO₂ to HfO₂, which should shift nothing, yet its vacuum step lies 0.41 ± 0.05 V from that of the stack with no layer, for an unknown cause. So the zero of these shifts is unsure by about that much, and those from the blank were mostly more negative than the measured ones. This layer's mean shift is negative from the blank and positive from the stack with no layer, so the calculation doesn't show which way it moves a threshold.", "threshold_shift_of_all_cells_V": {"mean": -0.392, "standard_error": 0.086, "cells": 108, "mean_from_the_stack_with_no_layer": 0.01}, "r2SCAN": {"vacuum_step_hafnia_less_silica_eV": -2.294, "slab_gap_eV": 0.919, "highest_filled_state_shares": {"Si": 0.0, "O": 0.41, "Hf": 0.02, "W": 0.57}, "lowest_empty_state_shares": {"Si": 0.01, "O": 0.36, "Hf": 0.01, "W": 0.62}, "threshold_shift_V": 0.79, "largest_force_left_eV_per_angstrom": 0.284, "dopants": {"W": {"effective_coordination_number": 4.67, "oxygen_bond_angstrom": 1.86, "share_of_its_oxygens_on_Si": 0.08, "share_of_its_oxygens_on_Hf": 0.66}}, "strongest_Bragg_peak_of_the_outermost": {"Hf": 1.0, "Si": 0.63}, "fewest_bonds_to_cut_to_part_the_films": 4, "Si_O_Si_bridges": 45, "oxygens_on_one_Si": 6, "O_O_bonds": 1}, "structure_from_the_learned_potentials": {"cell_angstrom": [10.5, 10.5, 33.0], "elements": "Si O Si O O O O O O Si O O Si O O O Si O O O Si O O O Si O O O O O Si O Si Si Si Si Si Si O O O O O Si Si O O O Si O O Si O Si Si O O Si O Si O O O O Si O O O O O Si O O Hf O O O O O O O O Hf Hf O Hf O O Hf O O O O O O O O O Hf Hf Hf Hf Hf Hf Hf O Hf O O O O O Hf Hf Hf Hf O O O Hf O O O Hf O O O Hf O O O O O Hf Hf O O O O Hf O Hf O O O O W O O O O O O O O O O O W O W O W W O O O O O W W O O O O O O W O O O O O W W O O W O O W O", "tags": "001010011000010001111111000001010000111000110110110101100110010001101110211221221112112121212112221212111221111211212211222211222212122112121221111111111111111111111111111111111111111111111111", "positions_angstrom": [[4.132, 8.754, 6.012], [2.688, 8.373, 5.31], [7.644, 10.357, 12.875], [7.721, 10.191, 6.373], [8.529, 9.101, 12.419], [3.812, 10.216, 6.62], [1.936, 1.716, 6.131], [2.444, 1.997, 10.894], [1.556, 9.783, 11.247], [5.612, 3.394, 6.724], [0.353, 2.418, 8.22], [10.269, 0.332, 6.727], [8.254, 7.881, 8.548], [9.368, 2.615, 10.418], [8.756, 3.938, 7.983], [3.432, 5.638, 8.43], [9.342, 2.672, 8.814], [1.644, 10.141, 9.816], [6.532, 10.482, 22.658], [8.343, 1.241, 12.468], [2.619, 8.572, 11.671], [4.522, 3.563, 10.762], [6.717, 4.946, 10.301], [1.321, 6.022, 9.787], [0.407, 1.832, 6.682], [3.043, 1.366, 8.4], [9.001, 9.326, 8.53], [4.945, 4.82, 6.301], [0.233, 7.231, 5.632], [0.547, 5.662, 12.381], [9.237, 6.753, 6.07], [3.095, 7.752, 10.325], [8.638, 3.799, 6.356], [2.546, 6.866, 9.055], [3.883, 5.871, 6.875], [1.753, 7.31, 6.158], [0.15, 6.106, 10.86], [8.132, 2.462, 11.456], [4.252, 0.164, 10.313], [9.83, 2.774, 5.855], [2.514, 5.866, 5.98], [5.71, 3.415, 8.328], [9.336, 5.263, 10.435], [3.639, 2.658, 11.764], [7.04, 8.724, 6.154], [3.894, 9.237, 12.421], [4.374, 8.196, 18.606], [8.46, 1.379, 8.336], [5.914, 3.573, 9.925], [6.259, 10.177, 12.103], [4.424, 7.41, 6.9], [8.574, 7.816, 11.473], [5.634, 8.903, 5.35], [1.065, 6.602, 13.599], [7.964, 5.17, 11.331], [9.16, 6.843, 7.693], [8.917, 5.226, 5.643], [2.814, 0.803, 9.855], [7.763, 7.707, 10.068], [3.354, 1.25, 6.832], [6.888, 8.104, 7.676], [10.134, 7.643, 11.052], [7.098, 3.296, 6.059], [4.581, 2.198, 6.32], [8.854, 0.055, 7.486], [4.436, 1.466, 12.535], [6.782, 2.327, 10.543], [1.863, 7.658, 7.777], [7.952, 6.514, 12.251], [1.868, 7.809, 12.894], [4.722, 0.011, 11.861], [8.114, 7.74, 5.408], [9.26, 1.547, 27.635], [9.888, 10.197, 23.694], [0.219, 4.87, 19.93], [6.451, 1.545, 27.686], [9.26, 5.05, 27.633], [8.228, 8.826, 24.024], [1.521, 3.296, 25.874], [4.016, 8.546, 27.636], [1.624, 5.084, 24.287], [4.65, 5.224, 23.539], [4.371, 9.223, 20.468], [0.055, 10.294, 27.262], [3.127, 2.17, 18.149], [4.209, 3.227, 23.465], [4.011, 1.552, 27.631], [6.994, 6.707, 22.347], [7.888, 1.547, 26.163], [3.184, 1.297, 23.807], [4.052, 6.795, 25.677], [2.274, 8.914, 19.853], [9.266, 8.548, 27.636], [3.839, 9.844, 22.235], [0.608, 0.576, 19.543], [4.008, 5.05, 27.637], [6.45, 5.045, 27.687], [4.045, 3.303, 25.677], [0.385, 3.508, 23.81], [5.305, 6.796, 27.262], [7.559, 8.675, 22.154], [2.639, 5.048, 26.161], [6.899, 0.351, 19.155], [0.774, 6.747, 23.591], [10.461, 9.201, 20.41], [6.771, 3.297, 25.873], [0.058, 6.796, 27.258], [0.512, 0.839, 16.801], [0.381, 2.856, 18.029], [8.333, 1.474, 23.819], [2.496, 2.0, 15.231], [9.297, 3.295, 25.679], [8.418, 5.61, 21.635], [9.286, 4.284, 18.466], [7.888, 5.047, 26.162], [4.879, 10.445, 23.742], [9.3, 10.295, 25.678], [1.201, 5.047, 27.684], [2.813, 1.595, 20.914], [4.378, 2.554, 19.841], [1.2, 1.546, 27.69], [6.457, 8.548, 27.688], [6.774, 10.296, 25.87], [5.3, 3.297, 27.26], [0.314, 2.476, 21.891], [6.465, 9.16, 20.371], [6.776, 6.798, 25.876], [5.308, 10.295, 27.261], [1.524, 10.297, 25.874], [4.05, 10.293, 25.679], [9.32, 7.516, 21.211], [9.3, 6.798, 25.676], [7.407, 1.474, 20.874], [2.643, 8.548, 26.162], [2.637, 1.547, 26.163], [5.707, 1.894, 23.988], [4.897, 0.524, 19.7], [1.527, 6.798, 25.868], [4.414, 7.278, 21.537], [0.051, 3.295, 27.262], [0.423, 8.582, 24.078], [7.892, 8.547, 26.163], [1.207, 8.545, 27.685], [2.806, 7.593, 23.699], [3.037, 3.558, 12.969], [7.793, 4.102, 17.127], [10.258, 7.453, 16.568], [0.419, 8.374, 18.329], [5.192, 2.749, 21.735], [2.359, 6.393, 18.789], [8.784, 2.293, 18.994], [9.663, 9.246, 15.623], [2.28, 3.29, 22.956], [4.95, 4.368, 19.019], [1.033, 10.222, 22.059], [8.031, 3.857, 12.285], [5.469, 8.386, 23.925], [6.097, 2.256, 18.388], [9.898, 1.038, 18.33], [10.103, 5.818, 17.261], [4.456, 7.031, 23.293], [6.623, 8.171, 15.562], [7.085, 1.989, 22.553], [1.731, 1.411, 22.303], [1.842, 3.993, 16.402], [7.638, 3.723, 22.484], [8.285, 0.542, 17.136], [5.049, 3.709, 16.191], [0.392, 3.426, 14.031], [1.849, 5.509, 20.224], [1.976, 3.786, 14.465], [7.499, 10.356, 14.511], [1.554, 6.575, 21.66], [10.403, 6.955, 14.715], [1.594, 7.73, 16.435], [6.441, 9.484, 17.558], [8.537, 7.929, 17.196], [5.528, 7.767, 17.026], [6.0, 6.096, 17.388], [3.992, 7.758, 16.229], [2.938, 4.152, 20.475], [9.134, 9.956, 21.815], [0.593, 1.441, 24.093], [1.858, 2.206, 16.948], [7.947, 9.508, 16.106], [2.117, 5.638, 14.417], [9.897, 5.212, 23.061], [6.004, 3.988, 17.576], [2.68, 10.043, 17.388], [8.073, 5.007, 19.804], [2.462, 8.459, 17.991], [8.944, 10.07, 19.233]]}, "structure_after_r2SCAN": {"cell_angstrom": [10.5, 10.5, 33.0], "elements": "Si O Si O O O O O O Si O O Si O O O Si O O O Si O O O Si O O O O O Si O Si Si Si Si Si Si O O O O O Si Si O O O Si O O Si O Si Si O O Si O Si O O O O Si O O O O O Si O O Hf O O O O O O O O Hf Hf O Hf O O Hf O O O O O O O O O Hf Hf Hf Hf Hf Hf Hf O Hf O O O O O Hf Hf Hf Hf O O O Hf O O O Hf O O O Hf O O O O O Hf Hf O O O O Hf O Hf O O O O W O O O O O O O O O O O W O W O W W O O O O O W W O O O O O O W O O O O O W W O O W O O W O", "tags": "001010011000010001111111000001010000111000110110110101100110010001101110211221221112112121212112221212111221111211212211222211222212122112121221111111111111111111111111111111111111111111111111", "positions_angstrom": [[4.132, 8.754, 6.012], [2.688, 8.373, 5.31], [7.721, 10.304, 12.803], [7.721, 10.191, 6.373], [8.628, 9.05, 12.408], [3.812, 10.216, 6.62], [1.936, 1.716, 6.131], [2.531, 1.896, 10.926], [1.615, 9.71, 11.238], [5.612, 3.394, 6.724], [0.353, 2.418, 8.22], [10.269, 0.332, 6.727], [8.254, 7.881, 8.548], [9.416, 2.613, 10.408], [8.756, 3.938, 7.983], [3.432, 5.638, 8.43], [9.342, 2.672, 8.814], [1.715, 10.077, 9.816], [7.052, 10.501, 22.508], [8.404, 1.183, 12.376], [2.694, 8.51, 11.666], [4.567, 3.506, 10.734], [6.754, 4.921, 10.301], [1.335, 6.001, 9.761], [0.407, 1.832, 6.682], [3.043, 1.366, 8.4], [9.001, 9.326, 8.53], [4.945, 4.82, 6.301], [0.233, 7.231, 5.632], [0.701, 5.51, 12.348], [9.237, 6.753, 6.07], [3.149, 7.734, 10.291], [8.638, 3.799, 6.356], [2.546, 6.866, 9.055], [3.883, 5.871, 6.875], [1.753, 7.31, 6.158], [0.212, 6.017, 10.884], [8.172, 2.434, 11.426], [4.329, 0.094, 10.251], [9.83, 2.774, 5.855], [2.514, 5.866, 5.98], [5.71, 3.415, 8.328], [9.372, 5.215, 10.462], [3.735, 2.588, 11.766], [7.04, 8.724, 6.154], [3.973, 9.196, 12.383], [4.687, 8.265, 18.406], [8.46, 1.379, 8.336], [5.951, 3.551, 9.916], [6.359, 10.062, 12.002], [4.424, 7.41, 6.9], [8.644, 7.752, 11.488], [5.634, 8.903, 5.35], [1.277, 6.417, 13.568], [7.992, 5.13, 11.344], [9.16, 6.843, 7.693], [8.917, 5.226, 5.643], [2.883, 0.748, 9.847], [7.835, 7.678, 10.077], [3.354, 1.25, 6.832], [6.888, 8.104, 7.676], [10.204, 7.546, 11.122], [7.098, 3.296, 6.059], [4.581, 2.198, 6.32], [8.854, 0.055, 7.486], [4.589, 1.392, 12.473], [6.84, 2.304, 10.492], [1.863, 7.658, 7.777], [7.974, 6.471, 12.257], [1.998, 7.675, 12.852], [4.825, -0.062, 11.796], [8.114, 7.74, 5.408], [9.897, 1.547, 27.463], [10.413, 10.15, 23.487], [0.559, 4.886, 19.735], [7.088, 1.545, 27.514], [9.898, 5.049, 27.461], [8.779, 8.804, 23.875], [2.158, 3.296, 25.702], [4.654, 8.546, 27.464], [2.072, 5.083, 24.171], [5.136, 5.19, 23.316], [4.865, 9.256, 20.223], [0.692, 10.294, 27.09], [3.528, 1.996, 18.086], [4.731, 3.214, 23.246], [4.648, 1.552, 27.459], [7.292, 6.663, 22.298], [8.526, 1.546, 25.99], [3.695, 1.281, 23.662], [4.689, 6.795, 25.505], [2.648, 8.878, 19.651], [9.904, 8.548, 27.464], [4.315, 9.813, 22.025], [1.056, 0.511, 19.431], [4.645, 5.049, 27.465], [7.087, 5.045, 27.515], [4.683, 3.303, 25.504], [0.889, 3.506, 23.648], [5.942, 6.796, 27.09], [8.007, 8.639, 21.992], [3.277, 5.047, 25.988], [7.467, 0.458, 18.921], [1.308, 6.733, 23.387], [10.916, 9.257, 20.142], [7.408, 3.296, 25.701], [0.695, 6.796, 27.086], [0.634, 0.857, 16.331], [0.704, 2.835, 18.054], [8.879, 1.459, 23.67], [2.762, 1.926, 15.161], [9.934, 3.295, 25.507], [8.788, 5.594, 21.57], [9.537, 4.134, 18.403], [8.525, 5.046, 25.99], [5.368, 10.417, 23.511], [9.937, 10.295, 25.506], [1.839, 5.047, 27.512], [3.306, 1.561, 20.791], [4.794, 2.529, 19.606], [1.838, 1.545, 27.518], [7.094, 8.548, 27.516], [7.412, 10.295, 25.698], [5.938, 3.296, 27.088], [0.819, 2.497, 21.749], [6.919, 9.131, 20.263], [7.413, 6.798, 25.704], [5.945, 10.294, 27.088], [2.162, 10.297, 25.702], [4.688, 10.293, 25.507], [9.604, 7.417, 21.146], [9.938, 6.798, 25.504], [7.929, 1.515, 20.752], [3.281, 8.547, 25.99], [3.274, 1.547, 25.991], [6.208, 1.874, 23.834], [5.445, 0.544, 19.549], [2.164, 6.798, 25.696], [4.895, 7.237, 21.217], [0.688, 3.295, 27.09], [1.013, 8.574, 23.909], [8.53, 8.546, 25.991], [1.845, 8.545, 27.513], [3.405, 7.427, 23.443], [3.184, 3.506, 12.942], [8.089, 4.22, 17.007], [10.518, 7.315, 16.478], [0.746, 8.253, 18.21], [5.667, 2.712, 21.547], [2.745, 6.358, 18.576], [8.971, 2.165, 18.656], [9.911, 9.162, 15.364], [2.793, 3.29, 22.838], [5.264, 4.362, 18.817], [1.51, 10.235, 21.93], [8.043, 3.807, 12.28], [5.985, 8.406, 23.684], [6.418, 2.28, 18.118], [10.427, 1.038, 18.064], [10.408, 5.713, 17.197], [5.076, 6.992, 22.951], [6.907, 8.107, 15.371], [7.589, 1.977, 22.428], [2.221, 1.398, 22.166], [2.143, 3.859, 16.416], [8.048, 3.734, 22.501], [8.596, 0.468, 16.943], [5.385, 3.761, 15.924], [0.56, 3.312, 14.151], [2.21, 5.48, 20.002], [2.181, 3.633, 14.518], [7.599, 10.369, 14.424], [1.96, 6.567, 21.441], [10.588, 6.792, 14.656], [1.845, 7.69, 16.268], [6.788, 9.41, 17.43], [8.845, 7.884, 17.053], [5.818, 7.807, 16.816], [6.21, 6.127, 17.22], [4.217, 7.886, 16.096], [3.27, 4.106, 20.276], [9.609, 9.885, 21.648], [1.11, 1.432, 23.951], [2.129, 2.034, 16.981], [8.27, 9.481, 15.923], [2.34, 5.528, 14.401], [10.356, 5.19, 22.926], [6.296, 4.019, 17.344], [2.786, 10.069, 17.228], [8.409, 4.84, 19.816], [2.77, 8.44, 17.771], [9.364, 10.04, 19.055]]}, "notes_on_the_results": {"note": "This is one small cell. Its step scatters from cell to cell by 0.6 to 1.2 V, depending on the layer, so only the mean of many is a prediction. A state's shares are as the DFT code divides it among the atoms, and another division would give other shares. In 25 of the 108 cells in the mean, cutting 3 bonds or fewer would part the two films. The other 83 have a mean shift of −0.36 ± 0.10 V."}, "run_times": ["melt and quench of 2 cells with the learned potential PET-MAD, 64 runs (192 atoms): 2,823 to 6,207 s each on 4 vCPUs (AMD EPYC, Intel Xeon).", "r²SCAN relaxation, 128 runs (192 atoms): 179 to 1,510 s each on 16 vCPUs (AMD EPYC, Intel Xeon).", "HSE06 single point, 4 runs (192 atoms): 663 to 1,367 s each on 16 vCPUs (AMD EPYC, Intel Xeon)."]}